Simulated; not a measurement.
{"formula": "Pd2NiSi", "space_group": "Cmcm", "property": "plasma frequency and Fermi velocity", "method": {"name": "r²SCAN", "program": "The DFT code and BoltzTraP2 26.3.1", "known_error": "In our tests on 28 metals, its plasma frequencies missed the measured ones by 13% in the median and were mostly too high, most of all in the magnets Fe and FeSn, at 1.7 and 2.6 times the measured."}, "notes": ["BoltzTraP2 interpolated the bands from 898 irreducible k-points. The sums over the Fermi surface are at 300 K, without spin–orbit coupling. The plasma frequency is Drude's, unscreened. All electrons are taken to have one mean free path λ, which isn't calculated. Correlations that make electrons heavier are left out."], "values": {"plasma_frequency_eV": 4.87, "rms_fermi_velocity_1e5_m_per_s": 5.44, "resistivity_times_mean_free_path_1e-16_ohm_m2": 11.9, "lowest_plasma_frequency_eV": 4.52, "highest_plasma_frequency_eV": 5.16, "resistivity_times_mean_free_path_along_best_axis_1e-16_ohm_m2": 10.0, "resistivity_times_mean_free_path_along_worst_axis_1e-16_ohm_m2": 14.9}, "structure": {"cell": {"a": 2.781, "b": 10.163, "c": 7.401}, "sites": [["Pd", "8f", 0, 0.1306, 0.0548], ["Ni", "4c", 0, 0.4509, 0.25], ["Si", "4c", 0, 0.7711, 0.25]], "relaxed_in": "r²SCAN", "starting_structure": "a calculated one from the Alexandria database"}, "ground_state": {"method": "r²SCAN", "program": "dft", "energy_above_hull_meV_per_atom": 111, "magnetic_order": "none"}, "notes_on_the_results": {"notes": ["The plasma frequency is 5.16 eV along a, 4.91 along c and 4.52 along b, with a root mean square of 4.87. On their own k-mesh, these sums have 0.40 states per eV and atom at the Fermi level.", "The resistivity times λ is 10.0 × 10⁻¹⁶ Ω m² along a, 11.6 along c and 14.9 along b, with a harmonic mean of 11.9."]}, "run_times": {"this_property": ["r²SCAN single point with band energies (8 atoms, 432 k-points, bands at 144 k-points): 25 s on 4 vCPUs (Intel Xeon).", "r²SCAN single point with band energies, 4 runs (8 atoms, 432 k-points): from 8 s to 23 s (both of those: bands at 320 k-points) on 16 vCPUs, summing to 72 s.", "BoltzTraP2, band interpolation and Boltzmann transport, 3 runs (8 atoms, 7 bands): from 6 s (144 irreducible k-points) to 10 s (898 irreducible k-points) on 4 vCPUs (AMD EPYC), summing to 23 s.", "Together these used 22 vCPU-minutes."]}}